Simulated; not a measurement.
{"formula": "In5.25Ga1.75Te10", "space_group": "R32", "property": "random alloy", "of": {"alloy": "(In1-xGax)7Te10", "x": 0.25}, "method": {"name": "r²SCAN+rVV10 on a special quasirandom cell of 68 atoms, at 0 K and without the entropy of mixing; the gap is HSE06's without spin–orbit coupling, self-consistent on one k-point, plus what a dense mesh adds in the end members, and with degenerate band edges averaged", "program": "The DFT code, and icet 4.0 for the arrangement", "known_error": "In our tests on 150 semiconductors to which it gave 1 to 4 eV, HSE06 missed the measured gap by 0.3 eV on average, and was up to about 1 eV too narrow in ionic ones; in 15 alloys, mostly of tetrahedral semiconductors, its bowing was 0.2 eV off on average."}, "notes": ["A point with no name holds a band edge of an end member, and in the alloy may lie on a valley's slope.", "The gap with spin–orbit coupling is HSE06's, less the 0.08 eV that the coupling takes from the end members' gaps in r²SCAN+rVV10, in proportion.", "The distances are means over each shared site's 4 nearest atoms.", "Ga is spread evenly over 3 kinds of site, though real atoms may prefer one.", "The formation energy is relative to fcc In, α-Ga and trigonal Te.", "Coordinates of k are in the reciprocal axes of the conventional cell."], "caution": "Some of these results are doubtful; see the notes after them.", "structure": {"cell": {"a": 14.866, "c": 18.737}, "sites": [[{"In": 0.75, "Ga": 0.25}, "6c", 0, 0, 0.0722], [{"In": 0.75, "Ga": 0.25}, "18f", -0.0022, 0.5799, 0.2511], [{"In": 0.75, "Ga": 0.25}, "18f", 0.0816, 0.8872, 0.27], ["Te", "6c", 0, 0, 0.3349], ["Te", "9d", 0.4054, 0, 0], ["Te", "9e", 0.834, 0, 0.5], ["Te", "18f", 0.0299, 0.5642, 0.3971], ["Te", "18f", 0.047, 0.1926, 0.1296]], "relaxed_in": "r²SCAN+rVV10", "starting_structure": "one between the relaxed In7Te10 and Ga7Te10, both begun in the structure of In7Te10, which is a measured one from the Crystallography Open Database"}, "values": {"band_gap_eV": 1.78, "band_gap_with_spin_orbit_eV": 1.7, "gap_type": null, "valence_top_at": "near k = (0.33, 0, 0)", "conduction_bottom_at": "Γ", "least_direct_gap_eV": 1.79, "gaps_to_the_conduction_edge_at_other_points_eV": {"zone-boundary point k = (0.5, 0, 0.5)": 1.78, "near k = (0, 0.6, 0.48)": 1.84}, "bowing_at_this_x_eV": -0.06, "end_members_gaps_in_this_structure_eV": {"In7Te10": 1.72, "Ga7Te10": 1.59}, "mixing_energy_meV_per_atom": 3.6, "interaction_parameter_eV_per_shared_site": 0.046, "formation_energy_eV_per_atom": -0.411, "density_g_per_cm3": 5.56, "volume_Å3_per_atom": 35.15, "volume_above_vegards_law_percent": 0.3, "mean_nearest_neighbour_distances_Å": {"In–In": 2.76, "In–Ga": 2.65, "In–Te": 2.82, "Ga–Te": 2.65}}, "ground_state": {"method": "r²SCAN+rVV10", "program": "dft", "energy_above_hull_meV_per_atom": 4}, "notes_on_the_results": {"notes": ["The direct and indirect gaps are too close to tell which is the smaller.", "The bowing is of the gap from near k = (0.33, 0, 0) to Γ, which is 1.72 eV in In7Te10 and 1.92 in Ga7Te10.", "The structure is the supercell's average, in In7Te10's symmetry, and the atoms lie up to 0.22 Å from its sites. A learned potential took the relaxation's first steps, and DFT finished it."]}, "run_times": {"this_property": ["The learned potential PET-MAD, first guess at the structure, which DFT may not use, 2 runs (34 atoms): 11 to 15 s each on 4 vCPUs (AMD EPYC).", "r²SCAN+rVV10 single point (34 atoms, 3×3×3 k-mesh, spin-polarised): 28 s on 16 vCPUs (AMD EPYC).", "r²SCAN+rVV10 single point (34 atoms, 9 k-points): 32 s on 4 vCPUs (AMD EPYC).", "r²SCAN+rVV10 relaxation, 2 runs (34 atoms): 28 s (32 k-points, 2 steps) and 71 s (3×3×3 k-mesh, 9 steps) on 16 vCPUs.", "r²SCAN+rVV10 single point with band energies, 3 runs (34 atoms, 3×3×3 k-mesh): from 35 s (bands at 25 k-points) to 60 s (bands at 31 k-points) on 16 vCPUs (AMD EPYC), summing to 2.2 min.", "r²SCAN+rVV10+SOC single point with band energies (34 atoms, 9 k-points, bands at 9 k-points): 64 s on 16 vCPUs (AMD EPYC).", "r²SCAN+rVV10 single point, 5 runs (34 atoms): from 16 s (16 k-points) to 35 s (3×3×3 k-mesh, spin-polarised) on 16 vCPUs (AMD EPYC), summing to 2.2 min.", "r²SCAN+rVV10 relaxation, 3 runs: from 22 s (34 atoms, 2×2×2 k-mesh, 7 steps) to 2.4 min (68 atoms, 2×2×2 k-mesh, 6 steps) on 16 vCPUs (AMD EPYC), summing to 3.4 min.", "r²SCAN+rVV10 single point with band energies, 6 runs: from 11 s (34 atoms, 2 k-points, bands at 4 k-points) to 60 s (68 atoms, 1 k-point, bands at 10 k-points) on 16 vCPUs (AMD EPYC), summing to 3.6 min.", "The learned potential PET-MAD, relaxations of the shaken end members, with the choice of their supercell (68 atoms): 51 s on 4 vCPUs (AMD EPYC).", "HSE06 single point with band energies, 2 runs (34 atoms, bands at 4 k-points): 93 s (4 k-points) and 1.9 min (2×2×2 k-mesh) on 32 vCPUs (AMD EPYC).", "HSE06 single point with band energies, 2 runs (34 atoms, 2 k-points, bands at 4 k-points): 5.6 to 8.4 min each on 16 vCPUs (AMD EPYC).", "icet and the learned potential PET-MAD, search for a special quasirandom structure, and its relaxation to start DFT from (68 atoms): 72 s on 4 vCPUs (AMD EPYC).", "r²SCAN+rVV10+SOC single point with band energies, 2 runs (34 atoms, 2 k-points, bands at 4 k-points): 50 to 60 s each on 16 vCPUs (AMD EPYC).", "HSE06 single point with unfolded bands (68 atoms, 1 k-point, bands at 4 k-points): 26 min on 32 vCPUs (AMD EPYC).", "Together these used 24 vCPU-hours.", "Of these, the runs added for a random alloy's supercell (methods run: a learned potential, r²SCAN+rVV10, HSE06, r²SCAN+rVV10+SOC) used 24 vCPU-hours.", "A calculation may also rest on runs that weren't added for it.", "Its runs, timed or not, include those on its pure end members."]}}